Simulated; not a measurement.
{"formula": "CuPtSe3", "space_group": "C2/m", "property": "plasma frequency and Fermi velocity", "method": {"name": "r²SCAN", "program": "The DFT code and BoltzTraP2 26.3.1", "known_error": "In our tests on 28 metals, its plasma frequencies missed the measured ones by 13% in the median and were mostly too high, most of all in the magnets Fe and FeSn, at 1.7 and 2.6 times the measured."}, "notes": ["BoltzTraP2 interpolated the bands from 788 irreducible k-points. The sums over the Fermi surface are at 300 K, without spin–orbit coupling. The plasma frequency is Drude's, unscreened. All electrons are taken to have one mean free path λ, which isn't calculated. Correlations that make electrons heavier are left out."], "structure": {"cell": {"a": 6.398, "b": 11.315, "c": 6.044, "beta": 112.09}, "sites": [["Cu", "4i", 0.1337, 0, 0.3202], ["Pt", "4g", 0, 0.3341, 0], ["Se", "4i", 0.2628, 0, 0.7557], ["Se", "8j", 0.2307, 0.3162, 0.7454]], "relaxed_in": "r²SCAN", "starting_structure": "a calculated one from the Alexandria database"}, "values": {"plasma_frequency_eV": 2.48, "rms_fermi_velocity_1e5_m_per_s": 2.9, "resistivity_times_mean_free_path_1e-16_ohm_m2": 25.0, "lowest_plasma_frequency_eV": 1.38, "highest_plasma_frequency_eV": 3.31, "resistivity_times_mean_free_path_along_best_axis_1e-16_ohm_m2": 15.0, "resistivity_times_mean_free_path_along_worst_axis_1e-16_ohm_m2": 75.6}, "ground_state": {"method": "r²SCAN", "program": "dft", "energy_above_hull_meV_per_atom": 69, "magnetic_order": "none"}, "notes_on_the_results": {"notes": ["The plasma frequency is 3.31 eV at 4° from a, 2.34 at 4° from the normal to the ab plane and 1.38 along b, with a root mean square of 2.48. On their own k-mesh, these sums have 0.56 states per eV and atom at the Fermi level.", "The resistivity times λ is 15.0 × 10⁻¹⁶ Ω m² at 5° from a, 25.0 at 5° from the normal to the ab plane and 75.6 along b, with a harmonic mean of 25.0."]}, "run_times": {"this_property": ["r²SCAN single point with band energies, 5 runs (10 atoms, 252 k-points): from 14 s (bands at 109 k-points) to 29 s (bands at 788 k-points) on 16 vCPUs, summing to 99 s.", "BoltzTraP2, band interpolation and Boltzmann transport, 3 runs (10 atoms, 4 bands): from 3 s (109 irreducible k-points) to 6 s (788 irreducible k-points) on 4 vCPUs (AMD EPYC), summing to 13 s.", "Together these used 27 vCPU-minutes."]}}